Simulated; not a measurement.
{"formula": "Bi12SiO20", "space_group": "I23", "property": "the elastic constants, and the bulk, shear and Young's moduli, in a hybrid", "method": {"name": "small strains in a hybrid, starting from the crystal as relaxed in r²SCAN0", "program": "dft", "run_in": "r²SCAN0", "as_run": ["The DFT code strained the relaxed crystal in r²SCAN0. Its stresses are corrected for a coarse k-mesh by runs of r²SCAN."], "in_general": "The crystal is strained slightly along each independent direction, in the hybrid that relaxed it and its own magnetic order. Each cell's atoms are relaxed on a coarse k-mesh, and r²SCAN's change of stress on a fine one corrects for that, except in a magnetic or correlated insulator, or where a strain nearly closes r²SCAN's gap. The moduli are Hill's means at 0 K. The DFT code relaxes the crystal and each strained cell's atoms, and gives the stresses. Our own scripts combine them and fit the constants."}, "notes": ["The DFT code strained the relaxed crystal in r²SCAN0. Its stresses are corrected for a coarse k-mesh by runs of r²SCAN."], "values": {"bulk_modulus_in_GPa": 67, "shear_modulus_in_GPa": 30, "Young's_modulus_in_GPa": 77}, "structure": {"cell": {"a": 10.097}, "sites": [["Bi", "24f", 0.0173, 0.1757, 0.3177], ["Si", "2a", 0, 0, 0], ["O", "8c", 0.1957, 0.1957, 0.1957], ["O", "8c", 0.4062, 0.4062, 0.4062], ["O", "24f", 0.0152, 0.3653, 0.7476]], "relaxed_in": "r²SCAN0", "starting_structure": "a measured one from the Crystallography Open Database"}, "notes_on_the_results": {"notes": ["Elastic constants in GPa (atoms relaxed under strains of about 1%): C₁₁ = 137, C₁₂ = 31.1, C₄₄ = 19.6.", "A polycrystal, by Hill's mean: bulk modulus 66.5 GPa, shear modulus 29.6 GPa, Young's modulus 77.4 GPa, Poisson's ratio 0.31.", "Held at the hybrid's lattice and not its own, and with its atoms relaxed, r²SCAN gives a bulk modulus of 69.1 GPa and a shear modulus of 34.3 GPa."]}, "run_times": {"this_calculation": ["r²SCAN relaxation in a fixed cell for the elastic constants, 3 runs (33 atoms, 32 k-points): from 50 s (7 steps) to 3.8 min (10 steps) on 16 vCPUs, summing to 6.6 min.", "r²SCAN0 relaxation in a fixed cell for the elastic constants, 2 runs (33 atoms, 2×2×2 k-mesh): 9.5 min (8 steps) and 13 min (9 steps) on 16 vCPUs (AMD EPYC).", "r²SCAN single point for the elastic constants, 2 runs (33 atoms, 2×2×2 k-mesh): 17 to 19 s each on 4 vCPUs (Intel Xeon).", "r²SCAN single point for the elastic constants, 2 runs (33 atoms, 32 k-points): 11 to 16 s each on 16 vCPUs.", "Together these used 7.9 vCPU-hours."]}}